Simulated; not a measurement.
{"formula": "C18H10Cl2N4O4", "space_group": "P-1", "property": "orbital make-up of the electronic states", "method": {"name": "r²SCAN+rVV10, with Löwdin's projections of the states", "program": "our DFT code", "known_error": "In our tests on 61 crystals, our DFT code and VASP agreed within 0.05 eV on a centre and 1 point on a share nine times in ten, but another choice of orbitals often changes a share by 10 to 60% of itself, and typically moves a centre by 0.1 eV, or by 0.3 for an early metal's d and 0.7 for a metal's p."}, "notes": ["Our DFT code projects the states on free atoms' orbitals, made orthogonal by Löwdin's method, and our own script averages over energy, so counts and shares are approximate.", "A shell's centre is the mean energy of the middle 80% of its filled states, over all its element's atoms, and its marks are the means around their 10% and 90% points. Its count includes its share of the bonds, so a formally empty shell has one too.", "Energies are from the valence-band top, and states are counted down to −12 eV. A shell may have gaps between its marks, so its centre is a mean and needn't be a level. Weight in a distant band can pull a mark far out, and the centre too.", "The shares of the highest filled and the lowest empty state are means over any states that are degenerate with them. Those within 0.3 eV can differ, since a flatter band nearby can outweigh that state.", "The rest of the states lies in shells that aren't named, such as most elements' outer s, or in no orbital, as between the atoms.", "The remaining notes are on the crystal's structure and ground state.", "In a crystal of molecules, the gap in r²SCAN+rVV10 was typically 35 to 45% narrower than by G₀W₀ in our tests."], "caution": "Some of these results are doubtful; see the notes after them.", "values": {"filled_shells": {"C 2p": {"electrons_per_atom": 2.6, "centre_eV": -5.52, "lower_mark_eV": -10.1, "upper_mark_eV": -1.0}, "H 1s": {"electrons_per_atom": 0.7, "centre_eV": -6.08, "lower_mark_eV": -10.1, "upper_mark_eV": -3.0}, "O 2p": {"electrons_per_atom": 4.2, "centre_eV": -5.26, "lower_mark_eV": -9.4, "upper_mark_eV": -2.0}, "N 2p": {"electrons_per_atom": 3.6, "centre_eV": -3.67, "lower_mark_eV": -9.4, "upper_mark_eV": -1.1}, "Cl 3p": {"electrons_per_atom": 5.1, "centre_eV": -3.26, "lower_mark_eV": -6.5, "upper_mark_eV": -1.3}}, "shares_within_0.3_eV_of_the_valence_band_top_percent": {"C 2p": 60, "O 2p": 17, "Cl 3p": 15, "N 2p": 5, "H 1s": 1, "the rest": 2}, "shares_within_0.3_eV_of_the_conduction_band_bottom_percent": {"C 2p": 74, "N 2p": 18, "O 2p": 1, "the rest": 7}, "shares_of_the_highest_filled_state_percent": {"C 2p": 65, "O 2p": 16, "Cl 3p": 11, "N 2p": 5, "H 1s": 1, "the rest": 2}, "shares_of_the_lowest_empty_state_percent": {"C 2p": 75, "N 2p": 16, "O 2p": 1, "H 1s": 1, "the rest": 7}}, "structure": {"cell": {"a": 4.57, "b": 9.402, "c": 9.687, "alpha": 108.82, "beta": 92.23, "gamma": 94.17}, "sites": [["C", "2i", 0.0561, 0.1552, 0.3948], ["C", "2i", 0.0544, 0.1145, 0.7667], ["C", "2i", 0.1067, 0.6739, 0.1114], ["C", "2i", 0.0958, 0.9542, 0.7273], ["C", "2i", 0.1769, 0.2274, 0.7224], ["C", "2i", 0.1927, 0.6543, 0.6387], ["C", "2i", 0.3039, 0.9051, 0.8053], ["C", "2i", 0.3507, 0.7531, 0.7611], ["C", "2i", 0.3873, 0.2125, 0.6062], ["H", "2i", 0.2329, 0.6023, 0.0294], ["H", "2i", 0.2218, 0.5347, 0.6011], ["H", "2i", 0.4532, 0.3223, 0.5963], ["H", "2i", 0.4319, 0.9866, 0.8966], ["H", "2i", 0.4189, 0.8403, 0.3732], ["O", "2i", 0.1315, 0.8228, 0.1266], ["O", "2i", 0.2632, 0.1078, 0.4677], ["N", "2i", -0.0064, 0.7009, 0.562], ["N", "2i", 0.0715, 0.3622, 0.8024], ["Cl", "2i", 0.3878, 0.3114, 0.1449]], "relaxed_in": "r²SCAN+rVV10", "starting_structure": "a measured one from the Crystallography Open Database"}, "ground_state": {"method": "r²SCAN+rVV10", "program": "our DFT code", "energy_above_hull_meV_per_atom": 360, "magnetic_order": "none"}, "notes_on_the_results": {"notes": ["What a shell has below the lowest energy that is counted, as in the 2s bands of N, O and F, is left out, so its count can be short. That limit may run through a band here, so the marks and centres of C 2p and H 1s may depend on it.", "The remaining notes are on the crystal's structure and ground state.", "Its volume ends 6% smaller than in the measured structure from which it began. The calculation leaves out thermal and zero-point expansion."]}, "run_times": {"this_property": ["Our DFT code, r²SCAN+rVV10 single point with density of states (38 atoms, 54 k-points, 504-point k-mesh for the density of states): 1.9 min on 16 vCPUs (Intel Xeon)."]}}